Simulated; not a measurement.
{"formula": "La7Zr", "space_group": "Fm-3m", "property": "orbital make-up of the electronic states", "method": {"name": "r²SCAN, with Löwdin's projections of the states", "program": "our DFT code", "known_error": "In our tests on 61 crystals, our DFT code and VASP agreed within 0.05 eV on a centre and 1 point on a share nine times in ten, but another choice of orbitals often changes a share by 10 to 60% of itself, and typically moves a centre by 0.1 eV, or by 0.3 for an early metal's d and 0.7 for a metal's p."}, "notes": ["Our DFT code projects the states on free atoms' orbitals, made orthogonal by Löwdin's method, and our own script averages over energy, so counts and shares are approximate.", "A shell's centre is the mean energy of the middle 80% of its filled states, over all its element's atoms, and its marks are the means around their 10% and 90% points. Its count includes its share of the bonds, so a formally empty shell has one too.", "Energies are from the Fermi level, and states are counted down to −12 eV, or −17 for La 5d and Zr 4d. A shell may have gaps between its marks, so its centre is a mean and needn't be a level. Weight in a distant band can pull a mark far out, and the centre too.", "Densities of states are of both spins, and are converged to about 5%, except beside narrow peaks and in dips. Those at the Fermi level are averaged over about 0.1 eV, so beside a steep edge they take in its tail.", "The rest of the states lies in shells that aren't named, such as most elements' outer s, or in no orbital, as between the atoms. Most metals' empty p shells aren't projected on, so their neighbours' counts and shares take in part of that weight.", "The d shell of La is wide enough to take in part of the neighbours' states, so its weight in the filled states and at the Fermi level can be too high.", "The f shell of La is empty in the free atom, so its count is mixed in from other states, and its weight in the filled states and at the Fermi level depends much on the projection."], "caution": "The crystal's structure or ground state is in some doubt; see the notes after the results.", "structure": {"cell": {"a": 10.35}, "sites": [["La", "4a", 0, 0, 0], ["La", "24d", 0, 0.25, 0.25], ["Zr", "4b", 0.5, 0.5, 0.5]], "relaxed_in": "r²SCAN", "starting_structure": "a calculated one from the Alexandria database"}, "values": {"filled_shells": {"La 5d": {"electrons_per_atom": 2.4, "centre_eV": -0.96, "lower_mark_eV": -1.8, "upper_mark_eV": -0.2}, "La 4f": {"electrons_per_atom": 0.1, "centre_eV": -0.6, "lower_mark_eV": -1.4, "upper_mark_eV": -0.1}, "Zr 4d": {"electrons_per_atom": 2.7, "centre_eV": -0.86, "lower_mark_eV": -1.6, "upper_mark_eV": -0.1}}, "states_at_the_fermi_level_per_eV_per_atom": 1.6, "mean_states_per_eV_per_atom_in_ranges_from_the_fermi_level": {"−1.5 to 0 eV": 1.61, "−0.3 to 0 eV": 1.55, "0 to 0.3 eV": 1.47, "0 to 1.5 eV": 1.64}, "shares_at_the_fermi_level_percent": {"La 5d": 66, "Zr 4d": 17, "La 4f": 8, "the rest": 9}, "states_at_the_fermi_level_per_eV_per_atom_of_its_element": {"La 5d": 1.2, "La 4f": 0.15, "Zr 4d": 2.18}}, "ground_state": {"method": "r²SCAN", "program": "our DFT code", "energy_above_hull_meV_per_atom": 101, "magnetic_order": "antiferromagnetic"}, "notes_on_the_results": {"notes": ["Within 1.5 eV of the Fermi level the density of states, per eV and atom and averaged over about 0.1 eV, is highest (1.96) at −1.15 eV. Within 1.5 eV of the Fermi level it is lowest (1.11) at −0.35 eV.", "The remaining notes are on the crystal's structure and ground state.", "Only some starts reach its moments, and DFT often gives such a metal moments that the real one lacks, so this one's may not be real."]}, "run_times": {"this_property": ["Our DFT code, r²SCAN single point with density of states, 2 runs (16 atoms, 6×6×6 k-mesh, 11×11×11 k-mesh for the density of states, spin-polarised): 6.2 to 7.5 min each on 16 vCPUs (Intel Xeon)."]}}